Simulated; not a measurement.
{"formula": "CsRb2SiF7", "space_group": "P4/mbm", "property": "vacancy", "of": {"defect": "Cs vacancy", "charge": 0}, "method": {"name": "r²SCAN supercell, relaxed in a fixed cell", "program": "dft", "known_error": "In 25 pure metals the vacancy's energy was 0.3 eV from the measured one on average and up to 1.1 eV off, and five vacancies other than O's in compounds with a gap were 0.2 to 1.1 eV too low; no alloy or metallic compound was checked, and of magnetic compounds only two oxides, whose O vacancies were 0.3 and 0.9 eV too high."}, "notes": ["It is in a supercell of 88 atoms that repeats every 11.7 Å.", "In the compound the chemical potential of Cs is at most its element's, and wherever it is lower, the vacancy costs less by as much.", "Only the neutral defect was calculated, though in a crystal with a gap a charged one may cost less.", "The remaining notes are on the crystal's structure and ground state.", "The gap of a halide in r²SCAN is typically 25 to 35% too narrow, by our tests."], "caution": "Some of these results are doubtful; see the notes after them.", "structure": {"cell": {"a": 8.031, "c": 5.859}, "sites": [["Cs", "2a", 0, 0, 0], ["Rb", "4h", 0.1935, 0.6935, 0.5], ["Si", "2d", 0, 0.5, 0], ["F", "2b", 0, 0, 0.5], ["F", "4g", 0.1488, 0.6488, 0], ["F", "8k", 0.3948, 0.8948, 0.2068]], "relaxed_in": "r²SCAN", "starting_structure": "a measured one from the Crystallography Open Database"}, "values": {"formation_energy_with_its_atom_put_in_its_element_eV": 5.76, "the_same_with_no_atom_moved_eV": 6.25, "element_as": "bcc Cs (space group Im-3m)", "change_of_net_moment_muB": null}, "ground_state": {"method": "r²SCAN", "program": "dft", "energy_above_hull_meV_per_atom": 0, "magnetic_order": "none"}, "notes_on_the_results": {"notes": ["Relaxing moves the nearest atoms: 14 F by 0.03 to 0.17 Å outwards.", "It has no moment in this cell, where both spins share an odd number of electrons equally, though a lone vacancy would have at least one unpaired. A state with 0.3 μB lies 0.12 eV lower in this cell. It was set aside, since it lies higher once each has its estimated correction for band filling. That estimate is rough for such a vacancy, so its moment is unsure. The crystal's gap in r²SCAN is 6.63 eV, and the vacancy leaves 1.0 holes in the valence band or near it. Electrons or holes crowd the band of so small a cell, and an estimate of that, 0.68 eV, has been taken off the energy. Even so, the vacancy's energy can lie 0.5 eV from a lone one's.", "Many real oxides, nitrides and halides trap a hole on one or two anions beside a cation's vacancy, and a functional without exact exchange tends to spread it. So such a vacancy's empty levels may lie much deeper in the gap, and nothing here shows that it is a shallow acceptor.", "A learned potential (PET-OMat) gave DFT its first guess, and found no other low minimum by pushing the atoms around this vacancy."]}, "run_times": {"this_property": ["The learned potential PET-OMat, relaxations of a supercell with a vacancy (87 atoms, 1 defect position): 2.9 min on 16 vCPUs (AMD EPYC).", "r²SCAN relaxation in a fixed cell, 3 runs (4 k-points): from 17 s (88 atoms, 4 steps) to 46 s (87 atoms, spin-polarised, 3 steps) on 16 vCPUs (Intel Xeon), summing to 86 s.", "r²SCAN single point, 3 runs (87 atoms): from 32 s (4 k-points, spin-polarised) to 67 s (3×3×3 k-mesh) on 16 vCPUs (Intel Xeon), summing to 2.3 min.", "r²SCAN single point, 3 runs: from 10 s (22 atoms, 16 k-points) to 59 s (87 atoms, 4 k-points) on 4 vCPUs (Intel Xeon), summing to 87 s.", "Together these used 1.8 vCPU-hours.", "Its runs, timed or not, include those on the perfect crystal, but not any shared ones behind its element's energy."]}}